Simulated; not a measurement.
{"formula": "C6H4N2S3", "space_group": "Cc", "property": "orbital make-up of the electronic states", "method": {"name": "r²SCAN+rVV10, with Löwdin's projections of the states", "program": "our DFT code", "known_error": "In our tests on 61 crystals, our DFT code and VASP agreed within 0.05 eV on a centre and 1 point on a share nine times in ten, but another choice of orbitals often changes a share by 10 to 60% of itself, and typically moves a centre by 0.1 eV, or by 0.3 for an early metal's d and 0.7 for a metal's p."}, "notes": ["Our DFT code projects the states on free atoms' orbitals, made orthogonal by Löwdin's method, and our own script averages over energy, so counts and shares are approximate.", "A shell's centre is the mean energy of the middle 80% of its filled states, over all its element's atoms, and its marks are the means around their 10% and 90% points. Its count includes its share of the bonds, so a formally empty shell has one too.", "What a shell has below the lowest energy that is counted, as in the 2s bands of N, O and F, is left out, so its count can be short.", "Energies are from the valence-band top, and states are counted down to −12 eV. A shell may have gaps between its marks, so its centre is a mean and needn't be a level. Weight in a distant band can pull a mark far out, and the centre too.", "The shares of the highest filled and the lowest empty state are means over any states that are degenerate with them. Those within 0.3 eV can differ, since a flatter band nearby can outweigh that state.", "The rest of the states lies in shells that aren't named, such as most elements' outer s, or in no orbital, as between the atoms.", "The remaining notes are on the crystal's structure and ground state.", "In a crystal of molecules, the gap in r²SCAN+rVV10 was typically 35 to 45% narrower than by G₀W₀ in our tests."], "structure": {"cell": {"a": 5.164, "b": 13.592, "c": 10.793, "beta": 93.84}, "sites": [["C", "4a", 0, 0.0081, 0], ["C", "4a", 0.0406, 0.2687, 0.692], ["C", "4a", 0.0914, 0.1544, 0.8353], ["C", "4a", 0.1588, 0.4053, 0.0738], ["C", "4a", 0.2209, 0.4876, 0.1427], ["C", "4a", 0.3256, 0.2103, 0.2537], ["H", "4a", 0.0159, 0.3502, 0.0926], ["H", "4a", 0.0965, 0.3074, 0.6105], ["H", "4a", 0.126, 0.4909, 0.725], ["H", "4a", 0.1753, 0.1569, 0.2294], ["N", "4a", 0.1902, 0.1921, 0.7378], ["N", "4a", 0.4143, 0.4552, 0.6017], ["S", "4a", 0.2513, 0.0585, 0.9184], ["S", "4a", 0.3097, 0.7113, 0.8775], ["S", "4a", 0.3481, 0.4, 0.951]], "relaxed_in": "r²SCAN+rVV10", "starting_structure": "a measured one from the Crystallography Open Database"}, "values": {"filled_shells": {"C 2p": {"electrons_per_atom": 2.7, "centre_eV": -4.89, "lower_mark_eV": -9.1, "upper_mark_eV": -0.8}, "H 1s": {"electrons_per_atom": 0.7, "centre_eV": -6.4, "lower_mark_eV": -9.7, "upper_mark_eV": -3.8}, "N 2p": {"electrons_per_atom": 3.5, "centre_eV": -3.67, "lower_mark_eV": -9.1, "upper_mark_eV": -1.3}, "S 3p": {"electrons_per_atom": 3.8, "centre_eV": -3.56, "lower_mark_eV": -8.0, "upper_mark_eV": -0.9}}, "shares_within_0.3_eV_of_the_valence_band_top_percent": {"C 2p": 49, "S 3p": 43, "N 2p": 6, "the rest": 2}, "shares_within_0.3_eV_of_the_conduction_band_bottom_percent": {"C 2p": 49, "S 3p": 23, "N 2p": 16, "H 1s": 1, "the rest": 12}, "shares_of_the_highest_filled_state_percent": {"C 2p": 49, "S 3p": 42, "N 2p": 7, "the rest": 2}, "shares_of_the_lowest_empty_state_percent": {"C 2p": 48, "S 3p": 24, "N 2p": 14, "H 1s": 1, "the rest": 13}}, "ground_state": {"method": "r²SCAN+rVV10", "program": "our DFT code", "energy_above_hull_meV_per_atom": 288, "magnetic_order": "none"}, "run_times": {"this_property": ["Our DFT code, r²SCAN+rVV10 single point with density of states (30 atoms, 75 k-points, 864-point k-mesh for the density of states): 97 s on 16 vCPUs (AMD EPYC)."]}}